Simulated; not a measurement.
{"formula": "VCl2", "space_group": "P-3m1", "property": "an error bar on a formation energy", "method": {"name": "BEEF-vdW's ensemble, starting from the crystal as relaxed in r²SCAN+U+rVV10 (U = 1 eV on V)", "program": "VASP 6.6.1", "settings": {"compare": "elements"}, "run_in": "BEEF-vdW", "as_run": ["Energies in BEEF-vdW, by VASP. Each spread is one standard deviation over its ensemble of functionals, with the structures and densities held.", "The crystal was relaxed again in BEEF-vdW, from its ground state's magnetic order, and its volume grew by 7.7%."], "by_quantity": ["formation energy: BEEF-vdW, with its ensemble's spread"], "in_general": "The crystal, its elements and competing phases are relaxed in BEEF-vdW, a trained functional with an ensemble of variants (Wellendorff et al., 2012). Of our 124 nonmagnetic compounds, 65% had a measured enthalpy within one spread. BEEF-vdW's formation enthalpies were 0.18 eV per atom too shallow for insulators, 0.12 for carbides, nitrides and borides, and about right for intermetallics. The spread misses errors that all variants share, as in NiO. VASP gives the energies, their parts, forces and stresses, and ASE makes the ensemble's members from the parts. Our own scripts step the structures to their minima, take differences between phases, and work out the members' spread and shares."}, "notes": ["Energies in BEEF-vdW, by VASP. Each spread is one standard deviation over its ensemble of functionals, with the structures and densities held.", "It wasn't set against any competing phase.", "BEEF-vdW is run without the Hubbard U that the ground state had on V, so a partly filled shell's gap may shrink or close.", "All the ensemble's functionals are GGAs, so its spread leaves out what a U or exact exchange would do to d or f electrons with moments. Our 124 test compounds had no moments."], "values": {"formation_energy_in_BEEF-vdW_in_eV_per_atom": -1.379, "spread_of_the_formation_energy_over_BEEF-vdW's_ensemble_in_eV_per_atom": 0.264}, "structure": {"cell": {"a": 3.585, "c": 5.802}, "sites": [["V", "1a", 0, 0, 0], ["Cl", "2d", "1/3", "2/3", 0.2395]], "relaxed_in": "r²SCAN+U+rVV10 (U = 1 eV on V)", "starting_structure": "a calculated one from the Materials Project"}, "notes_on_the_results": {"notes": ["The crystal was relaxed again in BEEF-vdW, from its ground state's magnetic order, and its volume grew by 7.7%.", "Formation energy: −1.379 eV per atom, with a spread of 0.264, from bcc V (space group Im-3m) and Cl₂ molecules."], "on_the_method": {"uncertainty_of_the_calculation": {"formation energy": "0.26 eV per atom"}}}, "run_times": {"this_calculation": ["VASP, BEEF-vdW single point (12 atoms, 24 k-points, spin-polarised, light settings): 75 s on 16 vCPUs (AMD EPYC).", "The learned potential PET-OMat, finite-difference Hessian to precondition DFT's relaxation, 2 runs (12 atoms): 9 to 10 s each on 4 vCPUs (AMD EPYC).", "VASP, BEEF-vdW relaxation, 2 runs (12 atoms, spin-polarised): 8.8 min (24 k-points, 5 steps) and 12 min (96 k-points, 3 steps) on 16 vCPUs (AMD EPYC).", "VASP, BEEF-vdW single point with its error ensemble, 3 runs: from 22 s (1 atom, 20×20×20 k-mesh) to 5.8 min (12 atoms, 96 k-points, spin-polarised) on 16 vCPUs, summing to 8.8 min.", "Together these used 8.2 vCPU-hours."]}}